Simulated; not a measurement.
{"formula": "PdPtCu2", "space_group": "Fm-3m", "property": "relaxed structure and formation energy", "method": {"name": "r²SCAN", "program": "dft", "known_error": "On alloys and other crystals with few anions or none in our tests, it missed measured formation enthalpies by 0.05 eV per atom and volumes by 1.5% on average. Its competing phases and elements may have used any of our builds. Put on one zero, their energies agreed within 0.13 meV per atom in nine of ten, but about one magnetic run in fifty ended in another state."}, "notes": ["A learned potential took the relaxation's first steps, and DFT finished it. No distortion of lower symmetry was looked for, except any that an order of spins or orbitals brings, so the crystal may be unstable against one.", "The hull is built from a list of measured and predicted phases of these elements, in the same method. Most of those were relaxed by a learned potential and then loosely by DFT, which in a few left the potential's cell as it was.", "In our tests the cohesive energies of 22 transition metals missed by 0.4 eV per atom on average, and a compound carries its elements' errors in proportion.", "The formation energy is relative to fcc Pd (ferromagnetic in r²SCAN, unlike the real metal; the moments lower that metal by about 10 meV per Pd atom), fcc Pt and fcc Cu."], "values": {"formation_energy_eV_per_atom": -0.134, "energy_above_hull_meV_per_atom": 20, "cohesive_energy_eV_per_atom": 4.53, "band_gap_eV": 0.0, "states_at_fermi_level_per_eV_per_atom": null, "unenhanced_sommerfeld_coefficient_mJ_per_K2_per_mol_of_atoms": null, "density_g_per_cm3": 13.37, "volume_Å3_per_atom": 13.31, "magnetic_order": "none", "formation_energy_with_spin_orbit_eV_per_atom": -0.127, "band_gap_with_spin_orbit_eV": 0.0, "states_at_fermi_level_with_spin_orbit_per_eV_per_atom": null, "dimensions_of_bonding": 3, "is_polar": false, "nearest_neighbours_Å": {"Pd–Cu": 2.59, "Pt–Cu": 2.59}, "neighbours": {"Pd": "8 Cu at 2.59 Å and 6 Pt at 2.99 Å", "Pt": "8 Cu at 2.59 Å and 6 Pd at 2.99 Å", "Cu": "4 Pd at 2.59 Å, 4 Pt at 2.59 Å and 6 Cu at 2.99 Å"}, "lowest_mixture_of_other_formulas": [{"formula": "PdCu", "space_group": "Pm-3m", "share_of_atoms": 0.5, "formation_energy_eV_per_atom": -0.124, "structure_is_from": "the Materials Project"}, {"formula": "PtCu", "space_group": "R-3m", "share_of_atoms": 0.5, "formation_energy_eV_per_atom": -0.184, "structure_is_from": "the Materials Project"}], "energy_above_that_mixture_meV_per_atom": 20}, "structure": {"cell": {"a": 5.971}, "sites": [["Pd", "4a", 0, 0, 0], ["Pt", "4b", 0.5, 0.5, 0.5], ["Cu", "8c", 0.25, 0.25, 0.25]], "relaxed_in": "r²SCAN", "before_relaxation": {"source": "a calculated one from the Alexandria database", "space_group": "Fm-3m", "cell": {"a": 6.043}, "sites": [["Pd", "4a", 0, 0, 0], ["Pt", "4b", 0.5, 0.5, 0.5], ["Cu", "8c", 0.25, 0.25, 0.25]]}}, "notes_on_the_results": {"notes": ["The values with spin–orbit coupling rest on a further run, with no atom moved. All the others leave it out. The states vary steeply with energy near the Fermi level, so their average can be far from the density at that level itself.", "Another structure of this formula, one from Alexandria in space group Cmmm, lies 10 meV per atom below the crystal. That structure has a formation energy of −0.144 eV per atom and 13.4 Å³ per atom, and is listed with 4 atoms in its primitive cell. On its own mesh of k-points, that structure's gap is zero in r²SCAN.", "No lower state came from starting with parallel or opposed spins.", "No value is given for the states at the Fermi level or the Sommerfeld coefficient, since the states vary too steeply with energy there for an average to describe them."]}, "run_times": {"relaxation_and_ground_state": ["The learned potential PET-MAD, first guess at the structure, which DFT may not use (4 atoms): 12 s on 4 vCPUs (AMD EPYC).", "r²SCAN single point, 12 runs: from 6 s (4 atoms, 6×6×6 k-mesh, spin-polarised) to 18 s (8 atoms, 432 k-points, spin-polarised, light settings) on 4 vCPUs (AMD EPYC), summing to 2.1 min.", "r²SCAN relaxation, 2 runs (4 atoms): 9 s (9×9×9 k-mesh, 5 steps) and 12 s (16×16×16 k-mesh, 4 steps) on 4 vCPUs (AMD EPYC).", "r²SCAN single point with band energies (4 atoms, 1,024 k-points, bands at 145 k-points): 7 s on 4 vCPUs (AMD EPYC).", "r²SCAN single point with density of states (4 atoms, 14×14×14 k-mesh): 10 s on 4 vCPUs (AMD EPYC).", "r²SCAN+SOC single point with density of states (4 atoms, 14×14×14 k-mesh): 10 s on 16 vCPUs (AMD EPYC).", "Together these used 14 vCPU-minutes."]}}